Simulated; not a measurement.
{"formula": "BiInS3", "space_group": "P2_1/m", "property": "Raman spectrum", "method": {"name": "harmonic modes at Γ, from force constants by displacements in r²SCAN+rVV10, and Born charges and Raman tensors by perturbation theory in r²SCAN, with Placzek's formula for a powder's areas at 532 nm and 300 K, off resonance", "program": "The DFT code, with our own scripts for the modes, their symmetries and their areas", "known_error": "In our tests on 40 insulators, half of 110 measured Raman lines were met within 1.4%, and nine in ten within 7%; the line of largest area was the one that is measured strongest in 8 of 10 crystals (whose spectra we took from memory), and no efficiency was set against a measured one."}, "notes": ["Strongest means of largest area. Widths aren't calculated, and a narrow line may stand taller.", "Only a few kinds of bond are examined in naming a mode's motion, so it may also stretch others.", "The vibrations are calculated without spin–orbit coupling, which can shift them with such heavy atoms.", "The remaining notes are on the crystal's structure and ground state.", "Without spin–orbit coupling, the gap in r²SCAN+rVV10 of a compound of Pb, Bi or Po can be far wider than the real one, as it is in PbTe and Bi₂Te₃.", "With spin–orbit coupling a gap in r²SCAN+rVV10 is usually too narrow, so it needn't be nearer the real one than the gap without."], "caution": "Some of these results are doubtful; see the notes after them.", "structure": {"cell": {"a": 6.535, "b": 3.887, "c": 9.791, "beta": 92.66}, "sites": [["Bi", "2e", 0.1092, 0.25, 0.3512], ["In", "2e", 0.7436, 0.25, 0.9946], ["S", "2e", 0.0713, 0.25, 0.851], ["S", "2e", 0.4269, 0.25, 0.1474], ["S", "2e", 0.748, 0.25, 0.4799]], "relaxed_in": "r²SCAN+rVV10", "starting_structure": "a calculated one from the Materials Project"}, "values": {"lines_allowed_by_symmetry": 15, "strongest_line_cm-1": 274, "strongest_line_percent_of_area": 30, "strongest_line_efficiency_1e-9_per_cm_per_sr": 4700, "total_efficiency_1e-9_per_cm_per_sr": 16000, "lines": [{"frequency_cm-1": 41, "symmetry": "Ag", "area_percent_of_strongest": null, "kinetic_energy_and_motion": "Bi 81%"}, {"frequency_cm-1": 56, "symmetry": "Bg", "area_percent_of_strongest": 41, "kinetic_energy_and_motion": "Bi 93%"}, {"frequency_cm-1": 76, "symmetry": "Bg", "area_percent_of_strongest": 13, "kinetic_energy_and_motion": "In 82%, S 15%"}, {"frequency_cm-1": 77, "symmetry": "Ag", "area_percent_of_strongest": 4, "kinetic_energy_and_motion": "In 80%"}, {"frequency_cm-1": 103, "symmetry": "Ag", "area_percent_of_strongest": 30, "kinetic_energy_and_motion": "Bi 79%, S 16%"}, {"frequency_cm-1": 123, "symmetry": "Ag", "area_percent_of_strongest": 8, "kinetic_energy_and_motion": "In 51%, S 39%"}, {"frequency_cm-1": 154, "symmetry": "Bg", "area_percent_of_strongest": 15, "kinetic_energy_and_motion": "S 96%; stretches Bi–S"}, {"frequency_cm-1": 179, "symmetry": "Ag", "area_percent_of_strongest": 41, "kinetic_energy_and_motion": "S 73%, In 16%; stretches Bi–S"}, {"frequency_cm-1": 209, "symmetry": "Bg", "area_percent_of_strongest": 21, "kinetic_energy_and_motion": "S 90%; stretches In–S"}, {"frequency_cm-1": 215, "symmetry": "Ag", "area_percent_of_strongest": 19, "kinetic_energy_and_motion": "S 86%; stretches In–S"}, {"frequency_cm-1": 240, "symmetry": "Bg", "area_percent_of_strongest": 2, "kinetic_energy_and_motion": "S 94%; stretches In–S and Bi–S"}, {"frequency_cm-1": 241, "symmetry": "Ag", "area_percent_of_strongest": 8, "kinetic_energy_and_motion": "S 79%, In 19%; stretches In–S"}, {"frequency_cm-1": 271, "symmetry": "Ag", "area_percent_of_strongest": 11, "kinetic_energy_and_motion": "S 96%; stretches Bi–S and In–S"}, {"frequency_cm-1": 274, "symmetry": "Ag", "area_percent_of_strongest": 100, "kinetic_energy_and_motion": "S 92%; stretches Bi–S"}, {"frequency_cm-1": 309, "symmetry": "Ag", "area_percent_of_strongest": 15, "kinetic_energy_and_motion": "S 97%; stretches In–S and Bi–S"}], "optical_modes_by_where_symmetry_allows_them": {"Raman": "10Ag + 5Bg", "infrared": "4Au + 8Bu"}, "mean_electronic_permittivity": 8.96}, "ground_state": {"method": "r²SCAN+rVV10", "program": "dft", "energy_above_hull_meV_per_atom": 29, "magnetic_order": "none"}, "notes_on_the_results": {"notes": ["Its lines under 50 cm⁻¹ aren't counted among the strongest, in the shares or in the efficiencies. They lie close to the laser's own line, and their areas go nearly as the inverse square of an unsure frequency. As calculated, and in percent of the strongest line above 50 cm⁻¹, the area is 59 at 41 cm⁻¹.", "In the vibration at 274 cm⁻¹, with the largest move of an atom taken as 0.1 Å, the first-order changes of length include 0.00 to +0.04 Å for In–S (2.61 to 2.71 Å long, and changing most at 2.62) and −0.04 to +0.07 Å for Bi–S (2.69 to 2.98 Å long, and changing most at 2.69).", "For the three strongest lines above 50 cm⁻¹, the sites with at least 15% of the kinetic energy are: S3 (62%) and S1 (17%) in the Ag line at 274 cm⁻¹; Bi (93%) in the Bg line at 56 cm⁻¹; S3 (45%) and In (16%) in the Ag line at 179 cm⁻¹. An element's sites are numbered in the structure's order.", "With a least direct gap of only 1.78 eV in r²SCAN+rVV10, the Raman strengths are rough, and in our test a gap of 1.2 eV gave ZnO the wrong strongest line. They grow fast as a gap narrows, so any error in the gap shows in them, and a laser of 2.33 eV that is near the real gap, or above it, gives other strengths, by resonance.", "A separate calculation of its harmonic spectrum, by frozen waves, found no imaginary mode at its own wavevectors.", "The remaining notes are on the crystal's structure and ground state.", "The crystal lies 29 meV per atom above another structure of this formula, one built by analogy with a form of InSbS₃, in space group Pnma."]}, "run_times": {"this_property": ["r²SCAN+rVV10 finite-difference Γ-point phonons with their ground state (10 atoms, 60 k-points): 56 s on 16 vCPUs (AMD EPYC).", "r²SCAN DFPT permittivity and Born charges with their ground state (10 atoms, 60 k-points, further k-points of its own for the field's response): 39 s on 16 vCPUs (AMD EPYC).", "r²SCAN DFPT Raman tensors and χ⁽²⁾ with their ground state (10 atoms, 72 k-points, 240-point k-mesh for the density and further k-points of its own for the field's response): 6.0 min on 16 vCPUs (Intel Xeon).", "Together these used 2.0 vCPU-hours."]}}